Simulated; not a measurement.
{"formula": "RhPd2PtGa2", "space_group": "Pmc2_1", "property": "Bader charges", "method": {"name": "r²SCAN, with Bader's analysis of the density", "program": "our DFT code", "known_error": "In our tests on over 100 crystals, our DFT code's and VASP's mean charges of an element differed by 0.01 e in the median, and by about 0.3 e at most, in perchlorates, where our DFT code's match a calculation with all the electrons."}, "notes": ["Sites are numbered by element in the order of the structure's list, and are given only where an element's atoms differ by 0.05 e or more.", "A Bader charge is not an oxidation state: in a salt it's usually smaller, and in an alloy it also counts how the atoms share the space.", "Our own script averages the atoms' charges, and gives any maximum of the density on a bond between two like atoms of a non-metal or metalloid to those atoms.", "Electrons between the atoms, as in an electride, count as an atom's unless the density has a maximum there.", "The values leave out spin–orbit coupling."], "values": {"mean_charges_e": {"Rh": -0.24, "Pd": -0.28, "Pt": -0.71, "Ga": 0.75}, "charges_of_unlike_sites_e": {"Pd1": -0.3, "Pd2": -0.25}, "mean_basin_volumes_Å3": {"Rh": 15.5, "Pd": 15.7, "Pt": 18.1, "Ga": 10.8}}, "structure": {"cell": {"a": 4.074, "b": 7.74, "c": 5.497}, "sites": [["Rh", "2a", 0, 0.0361, 0], ["Pd", "2a", 0, 0.3204, 0.3679], ["Pd", "2b", 0.5, 0.4607, 0.0701], ["Pt", "2b", 0.5, 0.1826, 0.6986], ["Ga", "2a", 0, 0.347, 0.8392], ["Ga", "2b", 0.5, 0.1418, 0.235]], "relaxed_in": "r²SCAN", "starting_structure": "a calculated one from the Alexandria database"}, "ground_state": {"method": "r²SCAN", "program": "our DFT code", "energy_above_hull_meV_per_atom": 3, "magnetic_order": "none"}, "run_times": {"this_property": ["Our DFT code, r²SCAN single point with Bader charges (12 atoms, 480 k-points): 1.7 min on 4 vCPUs (AMD EPYC)."]}}